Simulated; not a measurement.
{"material": "amorphous Si₅₈N₂₉C₈H₅ at 2.353 g/cm³", "nominal_atomic_percent": {"C": 8.0, "H": 5.0, "N": 29.0, "Si": 58.0}, "how_its_cells_were_made": "Learned potentials (NEPs) cooled 6 melts of about 100 atoms (starting temperature 3200 to 3900 K) at 7.1 to 31 K/ps, at the stated density. Of several coolings of each, the amorphous one of lowest energy was annealed by the learned potential PET-MAD. The amorphous ones were 1 from NEP89 and 5 from the NEP fitted to PBEsol. VASP, in r²SCAN+rVV10 without spin, then relaxed each glass's atoms at 0 K. Springs hindered gas molecules from forming while it was hot. The density is an input. So fast a quench leaves far more dangling bonds than a real film has, and the composition may really crystallise or unmix.", "cells": 6, "density": {"method": "It's an input.", "g_per_cm3": 2.35}, "pressure": {"method": "The static pressure at that density, in r²SCAN+rVV10 by our DFT code.", "known_error": "It was within 1.5 GPa of VASP's in 19 films. It depends on the quench, and isn't a prediction of a deposited film's stress.", "gpa": -4.1}, "thermal_conductivity": {"method": "Calculated by the harmonic theory of Allen and Feldman, in r²SCAN+rVV10 without spin, by our plane-wave PAW DFT code. That relaxed each cell's atoms again at its volume, to 0.003 eV/Å, and found its force constants by perturbation theory, at 500 eV and the k-point (¼, ¼, ¼). They were interpolated to 4×4×4 wavevectors, with the long-ranged forces of the Born charges. Those forces are left out in cells 2, 3 and 6, where the filled and empty levels at that k-point, which may be a defect's, lie within 0.5 eV, and the levels there are smeared by 0.05 eV. A mode's diffusivity sums its couplings to the others by the heat flux, and we gave that sum's delta function a Gaussian's standard deviation of 1.4 to 1.5 meV, which is four spacings of the lower half of the modes. The modes have Bose–Einstein statistics, and the structure is frozen at every temperature. Anharmonicity, the long free paths of sound waves, any electrons' heat and a film's interfaces are left out.", "known_error": "It failed its check, and can read far too low. For 17 films of silicon nitride, silicon and carbon at room temperature, it gave a median 0.7 of the measured value, and 0.4 to 1.0 for eight in ten. It told them apart no better than one constant does. Hydrogenated silicon came out at a third of the measured value, and a bulk diamond-like carbon at under a tenth. Three carbon films read 0.8 to 1.5 at room temperature, and 0.4 to 0.9 at 100 K.", "numerical_tests": "In tests on ten networks' cells, more k-points moved the value at 300 K by 1% or less, and the Born charges' forces by up to 3%. Twice the atoms raised silicon's by 11%. VASP's force constants, with our own sum, agreed within about 1% in one cell.", "cautions": ["Some of these results are doubtful; see the notes after them."], "at_300_k_w_per_m_k": 0.794, "its_standard_error_over_the_cells": 0.02, "by_cell_at_300_k_w_per_m_k": {"1": 0.827, "2": 0.749, "3": 0.772, "4": 0.853, "5": 0.822, "6": 0.74}, "thermal_diffusivity_at_300_k_mm2_per_s": 0.455, "by_temperature_w_per_m_k": {"100 K": 0.375, "150 K": 0.548, "200 K": 0.663, "250 K": 0.74, "300 K": 0.794, "400 K": 0.86, "500 K": 0.897, "600 K": 0.919}, "notes_on_the_results": {"cautions": ["In every cell, halving or doubling the Gaussian changes the value at 100 K by 10 to 16%."]}}, "minimum_thermal_conductivity": {"method": "Cahill and Pohl's formula, for comparison, with the speeds of sound from Voigt's averages of VASP's r²SCAN+rVV10 elastic constants. For those a learned potential proposed how the ions follow a strain.", "known_error": "For 17 films, the value at 300 K was a median 0.75 of the measured one, and 0.55 to 1.5 for eight in ten. It told them apart no better than one constant does.", "longitudinal_and_transverse_speeds_km_per_s": [8.01, 4.89], "at_300_k_w_per_m_k": 1.3, "at_high_temperature_w_per_m_k": 1.6}, "thermodynamics": {"method": "Our harmonic sums over the same r²SCAN+rVV10 modes of our DFT code, at constant volume.", "known_error": "They weren't checked against measurements. They leave out anharmonicity, expansion, the glass transition and the configurational entropy.", "heat_capacity_j_per_g_k": {"100 K": 0.221, "150 K": 0.388, "200 K": 0.532, "250 K": 0.648, "300 K": 0.741, "400 K": 0.872, "500 K": 0.953, "600 K": 1.01}, "vibrational_entropy_at_300_k_j_per_k_and_mole_of_atoms": 13.3, "zero_point_energy_mev_per_atom": 96.3}, "vibrations": {"method": "Our sums over the same harmonic r²SCAN+rVV10 modes and Allen–Feldman diffusivities of our DFT code, with the cells pooled. A participation ratio is 1 where all atoms share a mode's energy equally.", "known_error": "They weren't checked against measurements. In four cells of various glasses, VASP's wavenumbers agreed within about 5 cm⁻¹ (root mean square). So small a cell describes the lowest band poorly, and overstates a localised mode's participation ratio.", "columns": ["per cent of the modes", "their mean diffusivity in mm²/s", "per cent of the conductivity at 300 K", "their mean participation ratio at Γ", "per cent of the infrared intensity at Γ, by the Born charges of cells 1, 4 and 5"], "by_wavenumber_per_cm": {"0 to 100": [1.9, 1.995, 13.0, 0.21, 0.1], "100 to 200": [11.6, 0.688, 26.4, 0.35, 0.6], "200 to 300": [14.6, 0.577, 25.9, 0.46, 1.1], "300 to 400": [15.8, 0.434, 18.9, 0.44, 2.5], "400 to 500": [13.3, 0.271, 8.7, 0.36, 4.2], "500 to 600": [8.6, 0.183, 3.2, 0.29, 5.2], "600 to 700": [6.9, 0.105, 1.2, 0.18, 8.4], "700 to 800": [8.4, 0.086, 0.9, 0.13, 31.1], "800 to 900": [8.9, 0.124, 1.1, 0.16, 30.3], "900 to 1000": [6.3, 0.113, 0.6, 0.12, 12.0], "1000 to 1100": [1.7, 0.038, 0.0, 0.05, 1.5], "1100 to 1200": [0.3, 0.003, 0.0, 0.02, 0.0], "1500 to 1600": [0.1, 0.022, 0.0, 0.01, 1.7], "1700 to 1800": [0.1, 0.0, 0.0, 0.01, 0.0], "2000 to 2100": [0.1, 0.0, 0.0, 0.01, 0.1], "2100 to 2200": [0.9, 0.001, 0.0, 0.01, 0.8], "2200 to 2300": [0.4, 0.0, 0.0, 0.01, 0.4], "2300 to 2400": [0.1, 0.0, 0.0, 0.01, 0.0], "3600 to 3700": [0.1, 0.0, 0.0, 0.01, 0.0]}}, "dielectric_response": {"method": "Perturbation theory in r²SCAN+rVV10 by our DFT code, on a shifted 2×2×2 mesh, with the ions' part from the harmonic modes at Γ. One soft mode can dominate that part in a cell, so these are medians over cells 1, 4 and 5.", "known_error": "These weren't checked against measurements, and defect levels in a quenched cell's gap can inflate them. In 16 cells the electronic constant was a median 7% above that of a method in VASP, and the static one 11%.", "electronic_dielectric_constant": 8.09, "static_dielectric_constant": 11.6, "mean_born_charges_e": {"C": -2.67, "H": -0.56, "N": -2.99, "Si": 1.91}}, "run_times": ["r²SCAN+rVV10 relaxation, perturbation theory with a field and Allen–Feldman sums in our DFT code, 3 runs (100 atoms): 663 to 786 s each on 16 vCPUs (AMD EPYC).", "r²SCAN+rVV10 relaxation, perturbation theory and Allen–Feldman sums in our DFT code, 3 runs (100 atoms): 541 to 628 s each on 16 vCPUs (AMD EPYC)."]}